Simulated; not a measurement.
{"material": "amorphous Ge₃₈Se₃₄Te₂₈", "family": "selector and phase-change alloys", "design": {"base": "Te", "second": "Se", "second_percent": 34, "third": "Ge", "third_percent": 38, "fourth": null, "fourth_percent": 0}, "nominal_atomic_percent": {"Ge": 38.0, "Se": 34.0, "Te": 28.0}, "method": "One cell of this glass, which learned potentials quenched from the melt and DFT then relaxed. One cell's values scatter about the glass's. The melts were cooled under a load, which was chosen to bring six trial glasses near their measured densities. So fast a quench leaves more disorder than a real glass has, and the composition may really crystallise or unmix. VASP then calculated the cells in r²SCAN+rVV10 at one k-point, without spin. A cell counts as relaxed if no force is over 0.15 eV/Å. A learned potential proposes how the ions follow a strain or a field, and directions in which it slides are pinned. That can leave one cell's modulus a fifth too high. The moduli are Voigt's averages, an upper bound. Neighbours are counted within 0.4 Å of the sum of their covalent radii but not across four-membered rings, and their means are over the atoms. The mean bond length averages each kind of bond's median. The formation energy is from the elements' crystals and molecules, whose runs had their own cutoff and k-meshes, with no correction. The electrons' responses are plain r²SCAN's. The spectrum is of independent electrons on a finer mesh, with the empty bands raised by HSE06's shift. Tauc's line is fitted where α is 100,000 to 400,000 per cm. The index is at 1550 nm, from that spectrum alone. The index leaves out the defects' absorption, below the Tauc gap or under 0.25 eV in r²SCAN. A nearly gapless cell's index can be a fifth from the others'.", "check_against_measurements": {"summary": "Against measurements on chalcogenide films and glasses, this method's mean error, and its root-mean-square error in a change, were: density 3% low and 4% (32 cases, and 1 with no value); Young's modulus 14% low and 20% (32 cases); index 7% high and 11% (18 cases); dielectric constant κ 4% high and 24% (8 cases, and 2 with no value); Tauc gap 22% low and 29% (27 cases). Over amorphous materials of all sorts, they were 1% high and 2% for 50 bond lengths, and 1% high and 13% for 53 coordination numbers. Between like materials the Tauc gap did no better than predicting no change. There were too few cases to judge dielectric constant κ. No formation energy or thermal conductivity was compared.", "properties": {"density": {"bar": "met", "least_change_taken_as_resolved": "10%"}, "Young's modulus": {"bar": "missed, with an error in a change of 20%, against a bar of 13% and 44% for predicting no change", "least_change_taken_as_resolved": "22%"}, "refractive index": {"bar": "missed, with an error in a change of 11%, against a bar of 3.5% and 22% for predicting no change", "least_change_taken_as_resolved": "13%"}, "mean bond length": {"bar": "missed, with an error in a change of 2.7% among films, against a bar of 2% and 22% for predicting no change", "least_change_taken_as_resolved": "4%"}, "mean coordination number": {"bar": "missed, with an error in a change of 13% (15% among films), against a bar of 10% and 69% for predicting no change", "least_change_taken_as_resolved": "17%"}}, "failed": {"Tauc gap, between like materials": "an error in a change of 29%, against a bar of 9% and 24% for predicting no change"}}, "atoms_in_the_cell": {"Ge": 38, "Se": 34, "Te": 28}, "density_g_per_cm3": 4.927, "youngs_modulus_gpa": 22.066, "mean_coordination": 2.74, "mean_bond_length_angstrom": 2.524, "formation_energy_ev_per_atom": -0.077, "static_dielectric_constant": 17.634, "refractive_index": 3.352, "tauc_gap_ev": 0.935, "bulk_modulus_gpa": 17.75, "shear_modulus_gpa": 8.534, "electronic_dielectric_constant": 10.017, "hse06_gap_between_levels_at_gamma_ev": 1.158, "failures": [], "structure_from_the_learned_potential": {"cubic_cell_side_angstrom": 14.438, "positions_angstrom": {"Ge": [[1.697, 6.207, 11.034], [1.591, 6.872, 7.412], [8.754, 13.046, 8.088], [10.354, 8.858, 3.883], [5.874, 2.583, 2.04], [2.842, 12.356, 13.566], [11.17, 1.739, 1.873], [11.273, 1.556, 8.796], [1.209, 10.989, 2.601], [12.747, 13.415, 3.429], [5.498, 0.66, 5.391], [3.343, 7.19, 4.324], [13.65, 13.485, 14.072], [2.946, 4.146, 14.138], [6.1, 11.738, 13.188], [10.967, 3.225, 12.25], [14.115, 9.288, 9.437], [8.3, 4.402, 0.333], [8.092, 1.048, 7.636], [13.596, 5.07, 13.848], [9.799, 13.796, 14.277], [4.66, 11.997, 2.143], [4.992, 5.216, 10.102], [3.725, 12.107, 6.032], [11.302, 8.102, 8.927], [5.16, 12.371, 9.557], [12.579, 12.862, 7.294], [1.417, 12.833, 8.803], [1.511, 3.921, 2.98], [8.367, 5.769, 3.256], [8.191, 9.305, 7.358], [11.466, 2.574, 6.388], [7.979, 5.414, 12.188], [2.161, 6.392, 0.515], [1.281, 4.058, 9.441], [9.074, 6.992, 6.688], [9.365, 8.042, 0.35], [12.079, 10.325, 1.169]], "Se": [[3.967, 6.549, 11.758], [1.872, 11.151, 7.164], [4.341, 10.704, 4.155], [12.194, 2.845, 14.263], [1.522, 8.235, 5.452], [2.532, 13.01, 1.685], [2.785, 2.569, 1.503], [10.127, 5.925, 1.151], [10.948, 13.591, 9.209], [12.893, 9.117, 7.404], [11.701, 13.265, 12.802], [3.261, 14.28, 5.27], [11.229, 9.18, 13.761], [12.549, 8.849, 2.934], [3.043, 4.866, 4.521], [4.939, 13.786, 13.429], [1.048, 3.771, 12.774], [0.209, 5.602, 1.777], [5.652, 11.654, 7.331], [1.91, 8.285, 9.336], [3.355, 13.935, 9.618], [7.183, 5.925, 9.793], [5.352, 10.332, 0.588], [8.996, 2.823, 6.179], [10.438, 5.496, 11.854], [9.529, 9.538, 9.423], [5.354, 2.76, 4.408], [8.541, 9.086, 2.331], [10.588, 6.688, 4.809], [12.756, 7.891, 10.809], [14.204, 11.138, 0.391], [14.296, 12.031, 4.449], [5.748, 1.367, 7.636], [10.469, 5.956, 8.319]], "Te": [[6.491, 13.867, 2.034], [8.932, 2.729, 9.489], [14.006, 0.526, 1.768], [12.858, 2.377, 10.662], [7.613, 7.978, 12.933], [4.695, 2.672, 10.677], [3.361, 8.172, 1.923], [7.356, 13.455, 4.613], [5.281, 3.377, 13.25], [14.076, 5.289, 7.715], [8.712, 2.948, 2.648], [8.856, 1.683, 12.129], [7.043, 5.413, 5.991], [6.07, 5.379, 1.537], [9.842, 10.635, 5.655], [0.007, 0.334, 7.839], [0.001, 2.497, 4.523], [5.581, 7.807, 5.599], [11.255, 14.419, 5.382], [3.483, 5.039, 7.926], [10.653, 12.305, 2.154], [4.941, 10.394, 11.221], [8.698, 11.556, 13.208], [1.156, 14.264, 12.584], [0.873, 7.728, 13.11], [7.306, 13.591, 10.304], [12.137, 3.65, 3.516], [0.107, 11.541, 10.674]]}}, "structure_relaxed_by_dft": {"cubic_cell_side_angstrom": 14.485, "positions_angstrom": {"Ge": [[1.671, 6.337, 11.126], [1.449, 6.858, 7.51], [8.825, 13.126, 7.965], [10.266, 8.9, 3.961], [5.699, 2.802, 1.931], [2.814, 12.311, 13.536], [11.335, 1.686, 1.791], [11.169, 1.595, 8.781], [1.232, 10.964, 2.658], [12.811, 13.417, 3.528], [5.626, 0.654, 5.261], [3.314, 7.179, 4.51], [13.695, 13.516, 14.252], [2.875, 4.186, 14.14], [6.11, 11.682, 13.15], [11.149, 3.083, 12.285], [14.114, 9.385, 9.409], [8.232, 4.74, 0.178], [8.198, 1.113, 7.545], [13.546, 5.108, 14.034], [9.802, 13.73, 14.264], [4.678, 11.988, 2.043], [5.084, 5.699, 10.111], [3.81, 12.201, 5.929], [11.295, 8.128, 8.976], [5.236, 12.4, 9.503], [12.669, 12.917, 7.411], [1.527, 12.924, 8.758], [1.486, 4.019, 3.087], [8.552, 4.922, 3.446], [8.157, 9.365, 7.477], [11.502, 2.581, 6.419], [8.23, 5.276, 12.065], [2.221, 6.45, 0.551], [1.377, 4.12, 9.634], [8.994, 7.051, 6.813], [9.381, 8.026, 0.467], [12.098, 10.336, 1.31]], "Se": [[3.918, 6.676, 11.934], [2.005, 11.217, 7.147], [4.438, 10.734, 4.098], [12.46, 2.598, 14.222], [1.366, 8.146, 5.502], [2.522, 12.955, 1.613], [2.739, 2.668, 1.564], [10.109, 5.886, 1.353], [10.947, 13.665, 9.23], [12.887, 9.084, 7.392], [11.796, 13.24, 12.895], [3.352, 14.371, 5.118], [11.277, 9.15, 13.955], [12.509, 8.84, 3.077], [3.12, 4.826, 4.606], [4.932, 13.737, 13.409], [0.922, 3.792, 12.869], [0.288, 5.73, 1.892], [5.721, 11.702, 7.256], [1.856, 8.369, 9.375], [3.431, 13.986, 9.689], [6.996, 6.883, 9.793], [5.317, 10.278, 0.48], [9.033, 2.885, 6.082], [10.747, 5.399, 12.08], [9.553, 9.601, 9.495], [5.7, 2.801, 4.352], [8.543, 9.24, 2.334], [10.436, 6.728, 4.888], [12.797, 8.014, 10.849], [14.228, 11.143, 0.51], [14.362, 12.013, 4.519], [5.812, 1.238, 7.543], [10.432, 5.991, 8.405]], "Te": [[6.435, 13.918, 1.844], [8.858, 2.761, 9.601], [14.141, 0.504, 1.926], [12.943, 2.22, 10.57], [7.786, 7.787, 12.911], [4.971, 3.072, 10.537], [3.466, 8.132, 2.085], [7.42, 13.488, 4.396], [5.105, 3.08, 13.262], [14.058, 5.199, 7.97], [8.643, 2.495, 1.604], [8.935, 1.651, 12.211], [6.961, 5.492, 6.161], [6.295, 5.546, 1.901], [9.741, 10.717, 5.705], [0.109, 0.36, 7.764], [14.288, 2.695, 4.573], [5.371, 7.84, 6.06], [11.306, 14.432, 5.493], [3.434, 5.171, 8.036], [10.693, 12.354, 2.237], [5.04, 10.372, 11.11], [8.704, 11.529, 13.137], [1.113, 14.298, 12.694], [0.775, 7.733, 13.251], [7.409, 13.58, 10.213], [12.078, 3.809, 3.352], [0.037, 11.685, 10.559]]}}, "run_times": ["melt and quench on a learned NEP in LAMMPS, and an anneal on PET-MAD-S 1.6, 6 runs (100 atoms): 947 to 1,739 s each on 4 vCPUs (AMD EPYC).", "r²SCAN+rVV10 relaxation in VASP, 6 runs (100 atoms): 485 to 1,305 s each on 16 vCPUs (AMD EPYC, Intel Xeon).", "r²SCAN response to a field in VASP, 4 runs (100 atoms): 1,260 to 3,205 s each on 16 vCPUs (AMD EPYC, Intel Xeon).", "r²SCAN+rVV10 force constants in VASP, 4 runs (100 atoms): 527 to 1,387 s each on 16 vCPUs (AMD EPYC).", "r²SCAN+rVV10 elastic constants in VASP, 6 runs (100 atoms): 683 to 1,441 s each on 16 vCPUs (AMD EPYC, Intel Xeon).", "HSE06 levels in VASP, 4 runs (100 atoms): 238 to 276 s each on 16 vCPUs (AMD EPYC).", "r²SCAN optical spectrum in VASP, 4 runs (100 atoms): 355 to 691 s each on 16 vCPUs (AMD EPYC, Intel Xeon)."]}